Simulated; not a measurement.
{"formula": "C12H8CdN2O5", "space_group": "P-1", "property": "spin–orbit splittings at the band edges", "method": {"name": "r²SCAN with spin–orbit coupling", "program": "dft", "known_error": "In our tests on 11 semiconductors with no atom heavier than tellurium, r²SCAN's split-off energies were typically 5% under the measured ones (in Carrier and Wei, arXiv:cond-mat/0403409), while its gaps are usually too narrow, and its spin splittings have had only one test against measurement (Sakano et al., arXiv:1205.3005)."}, "notes": ["The bands, and so the gap, were made self-consistent with spin–orbit coupling, with no atom moved.", "The crystal has an inversion, which with time reversal keeps every level twofold, so no band's spins are split.", "Coordinates of k are in the reciprocal axes of the conventional cell.", "The remaining notes are on the crystal's structure and ground state.", "The gap in r²SCAN+rVV10 is typically 20 to 30% too narrow, by our tests."], "structure": {"cell": {"a": 6.651, "b": 9.28, "c": 9.384, "alpha": 105.09, "beta": 92.57, "gamma": 101.57}, "sites": [["N", "2i", 0.2307, 0.2056, 0.345], ["N", "2i", 0.243, 0.9587, 0.1183], ["H", "2i", 0.1223, 0.3969, 0.7941], ["H", "2i", 0.2072, 0.2954, 0.566], ["H", "2i", 0.2253, 0.5614, 0.5443], ["H", "2i", 0.2391, 0.7284, 0.0412], ["H", "2i", 0.2412, 0.2062, 0.9119], ["H", "2i", 0.2578, 0.7301, 0.7794], ["H", "2i", 0.297, 0.3945, 0.0826], ["H", "2i", 0.3548, 0.3978, 0.808], ["Cd", "2i", 0.2415, 0.9687, 0.3723], ["C", "2i", 0.2238, 0.3224, 0.4612], ["C", "2i", 0.2351, 0.4691, 0.4485], ["C", "2i", 0.242, 0.833, 0.0096], ["C", "2i", 0.2446, 0.1004, 0.9396], ["C", "2i", 0.2464, 0.0917, 0.0854], ["C", "2i", 0.2517, 0.2283, 0.2104], ["C", "2i", 0.2514, 0.8342, 0.8626], ["C", "2i", 0.252, 0.9709, 0.8274], ["C", "2i", 0.2604, 0.981, 0.6714], ["C", "2i", 0.2638, 0.4951, 0.3107], ["C", "2i", 0.2748, 0.3739, 0.19], ["C", "2i", 0.2871, 0.6539, 0.2947], ["O", "2i", 0.1425, 0.0518, 0.6233], ["O", "2i", 0.1307, 0.7129, 0.3188], ["O", "2i", 0.2521, 0.4524, 0.8529], ["O", "2i", 0.384, 0.9162, 0.5933], ["O", "2i", 0.4545, 0.7182, 0.2624]], "relaxed_in": "r²SCAN+rVV10", "starting_structure": "a measured one from the Crystallography Open Database"}, "values": {"r²SCAN_gap_without_the_coupling_eV": 2.82, "r²SCAN_gap_with_the_coupling_eV": 2.82, "valence_top_at": "near k = (0.46, 0, −0.38)", "conduction_bottom_at": "Γ", "valence_spin_splitting_meV": 0, "valence_spin_splitting_coefficient_α_eV_Å": 0, "conduction_spin_splitting_meV": 0, "conduction_spin_splitting_coefficient_α_eV_Å": 0}, "ground_state": {"method": "r²SCAN+rVV10", "program": "dft", "energy_above_hull_meV_per_atom": 183, "magnetic_order": "none"}, "notes_on_the_results": {"notes": ["Without the coupling, neither edge is a threefold level that lies clear of the other bands, so no split-off energy is given."]}, "run_times": {"this_property": ["r²SCAN single point, 2 runs (56 atoms): 10 s (24 k-points) and 26 s (80 k-points) on 16 vCPUs (AMD EPYC).", "r²SCAN single point with band energies, 3 runs (56 atoms, 24 k-points): from 16 s (bands at 15 k-points) to 22 s (bands at 30 k-points) on 16 vCPUs (AMD EPYC), summing to 60 s.", "r²SCAN+SOC single point with band energies (56 atoms, 24 k-points, with a search for the band edges over many further k-points): 47 s on 16 vCPUs (AMD EPYC).", "Together these used 38 vCPU-minutes."]}}